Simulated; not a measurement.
{"formula": "CaHAsO4·H2O", "space_group": "Pbcn", "property": "point defect", "of": {"defect": "interstitial Ca"}, "method": {"name": "r²SCAN+rVV10 supercell at one k-point, searched from several starting structures in PBEsol, relaxed in VASP, given its energies by single points in our DFT code, corrected for its size, and set against HSE06's band edges", "program": "VASP 6.6.1 for the supercells' structures, with our DFT code for their energies, our DFT code for the band edges and the permittivity, and pydefect 0.10.1 for the correction", "known_error": "This sort of defect wasn't checked systematically, but donors' levels deeper than 0.1 eV were 0.4 eV from measured ones on average, and anion vacancies' 0.6 eV; formation energies were 0.5 eV off for Schottky and Frenkel pairs, nearly all in halides, and a like calculation of neutral oxygen vacancies was 0.8 eV off. All those tests but the oxygen vacancies' had VASP's energies for the supercells, and not our DFT code's. The cells weren't relaxed again in our DFT code, which would usually change the energies only slightly."}, "notes": ["Charges from +2 to 0 were calculated, in a supercell of 160 atoms whose images lie 10.5 Å apart. There, at one mean-value k-point, away from Γ, VASP relaxed eight defect structures with PBEsol, and then, with r²SCAN+rVV10, the best at each charge that the defect held. A relaxation stops, often at its first step in the second functional, once it is predicted to gain under 4 meV more in the first or 8 meV in the second, and that gain is counted. One that runs out of steps may have up to 50 meV left. The size correction (after Kumagai and Oba) uses a static permittivity of 6.5 to 8.1 by axis.", "The remaining notes are on the crystal's structure and ground state.", "The gap in r²SCAN+rVV10 is typically 20 to 30% too narrow, by our tests."], "caution": "Some of these results are doubtful; see the notes after them.", "values": {"host_band_gap_eV": 6.28, "stable_charges": [2, 0], "further_charges_may_be_stable": true, "transition_levels": [{"charges": "+2/0", "above_valence_band_eV": 3.56, "below_conduction_band_eV": 2.72}], "formation_energy_with_fermi_level_at_valence_band_top_eV": {"+2": -5.03, "+1": -0.48, "0": 2.09}, "formation_energy_with_fermi_level_in_mid_gap_eV": 1.24, "growth_for_these_energies": {"favours_the_defect": "most", "chemical_potentials_from_elements_at_0_K_eV": {"Ca": -5.92}, "in_equilibrium_with": ["H₂ gas at 1000 K and 1 bar", "solid H₂O from the Materials Project", "solid CaAs₂O₆ from the Materials Project", "solid Ca₅(AsO₄)₃(OH) from the Materials Project"]}, "opposite_growth": {"chemical_potentials_from_elements_at_0_K_eV": {"Ca": -6.6}, "in_equilibrium_with": ["O₂ gas at 1000 K and 1 bar", "solid H₂O from the Materials Project", "solid CaAs₂O₆ from the Materials Project", "solid Ca₅(AsO₄)₃(OH) from the Materials Project"], "adds_to_formation_energy_eV": 0.68}}, "structure": {"cell": {"a": 6.877, "b": 7.885, "c": 15.766}, "sites": [["Ca", "8d", 0.1238, 0.1844, 0.0459], ["H", "8d", 0.0841, 0.1254, 0.6498], ["H", "8d", 0.172, 0.0126, 0.2137], ["H", "8d", 0.1857, 0.236, 0.3118], ["As", "8d", 0.1258, 0.4393, 0.8875], ["O", "8d", 0.0438, 0.303, 0.577], ["O", "8d", 0.0448, 0.3677, 0.364], ["O", "8d", 0.1074, 0.0051, 0.6595], ["O", "8d", 0.2037, 0.0626, 0.465], ["O", "8d", 0.2181, 0.3533, 0.7943]], "relaxed_in": "r²SCAN+rVV10", "starting_structure": "a measured one from the Crystallography Open Database"}, "ground_state": {"method": "r²SCAN+rVV10", "program": "our DFT code", "energy_above_hull_meV_per_atom": 5, "magnetic_order": "none"}, "notes_on_the_results": {"notes": ["Aligned by the mean electrostatic potential, HSE06's valence-band top lies 0.81 eV below r²SCAN+rVV10's, and its conduction-band bottom 0.51 eV above r²SCAN+rVV10's, whose gap is 4.95 eV with the supercell's settings. Unless it is said below, a deep level stays put while those edges move, so its depth changes by that edge's shift.", "The formation energies and levels are from single points in our DFT code with r²SCAN+rVV10, at the same k-point, on the structures that VASP relaxed: the perfect cell's and the defect's at charges of +2, +1 and 0. The elements' energies are our DFT code's too, as the chemical potentials are. The structures, the spins and the orbitals that decide which states count are VASP's. So are r²SCAN's own gap and band edges above.", "The level (+2/0) takes more than one electron at once (negative U), and there the charge +1 lies 0.99 eV higher.", "At a charge of +2, it has 6 O at 2.26 to 2.42 Å and 1 H at 2.37 Å, and one H atom has moved 1.7 Å away from it. At a charge of 0, it has 6 O at 2.19 to 2.44 Å and 1 H at 2.35 Å, and one H atom has moved 2.4 Å away from it.", "These energies put the crystal 5 meV per atom above its competing phases of other formulas, which is within the functional's error, so it is taken as level with them, which narrows the chemical potentials' range or fixes them. From its element at 0 K, whatever else that would form, it costs 5.92 eV less.", "No run was made at a negative charge, since the search stops where PBEsol shows no level of the defect's own for more electrons, so such a state isn't ruled out.", "H₂ and O₂ are taken as no richer than at 1000 K and 1 bar, and all else is at 0 K. With the Fermi level less than 2.52 eV above the valence-band top its energy is below zero, so it would form until it had pushed the Fermi level back.", "Only its likeliest places were calculated, so a lower one may have been missed. At a charge of 0 it has pushed one H so far that it may have taken that atom's site, and left that atom as the interstitial. The two may then cost less apart. Only the nearest neighbours are listed, so longer bonds may be left out. HSE06 often makes so wide a gap too narrow, by a few tenths of an eV or, in the widest, by over 2 eV, so levels may lie further from one edge or both than is given, and one just inside the true gap may be missed. The edges' error also passes into the formation energies of charged states, and of those with a shallow or localised carrier."]}, "run_times": {"this_property": ["Our DFT code, r²SCAN single point, 2 runs (80 atoms): 17 s (12 k-points) and 28 s (48 k-points) on 16 vCPUs (AMD EPYC).", "Our DFT code, r²SCAN single point with band energies, 3 runs (80 atoms): from 13 s (30 k-points, bands at 4 k-points) to 34 s (12 k-points, bands at 22 k-points) on 16 vCPUs (AMD EPYC), summing to 66 s.", "Our DFT code, HSE06 single point with band energies (80 atoms, 8 k-points, bands at 1 k-point): 3.0 min on 32 vCPUs (AMD EPYC).", "Our DFT code, r²SCAN DFPT Γ-point phonons, permittivity and Born charges with their ground state (80 atoms, 12 k-points, further k-points of its own for the field's response): 3.4 min on 16 vCPUs (AMD EPYC).", "pydefect, finite-size charge corrections, 8 runs: 2 to 3 s each on 4 vCPUs (AMD EPYC), summing to 21 s.", "Our DFT code, r²SCAN+rVV10 single point, 4 runs (1 k-point): from 1.8 min (161 atoms) to 5.4 min (161 atoms, spin-polarised, charged cell) on 4 vCPUs (Intel Xeon), summing to 12 min.", "Our DFT code, r²SCAN+rVV10 single point with band energies (80 atoms, 30 k-points, bands at 4 k-points): 2.2 min on 4 vCPUs (Intel Xeon).", "Its runs, timed or not, include those on the perfect crystal, and any on an element, but not those behind its hull of competing phases."]}}